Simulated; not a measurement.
{"formula": "Bi6ZnO7(PO4)2", "space_group": "C2", "property": "point defect", "of": {"defect": "interstitial H"}, "method": {"name": "r²SCAN supercell at one k-point, searched from several starting structures in PBEsol, corrected for its size, and set against HSE06's band edges", "program": "VASP 6.6.1, with our DFT code for the band edges and the permittivity, and pydefect 0.10.1 for the correction", "known_error": "Hydrogen's levels were 0.07 eV from measured ones on average in eight semiconductors, though in wide gaps it came out deep where a shallow state is also seen; formation energies were 0.5 eV off for Schottky and Frenkel pairs, nearly all in halides, and a like calculation of neutral oxygen vacancies was 0.8 eV off."}, "notes": ["Charges from +1 to −1 were calculated, in a supercell of 144 atoms whose images lie 11.2 Å apart. There, at one mean-value k-point, away from Γ, VASP relaxed eleven defect structures with PBEsol, and then, with r²SCAN, the best at each charge that the defect held. A relaxation stops, often at its first step in the second functional, once it is predicted to gain under 4 meV more in the first or 8 meV in the second, and that gain is counted. One that runs out of steps may have up to 50 meV left. The size correction (after Kumagai and Oba) uses a static permittivity of 20 to 38 by axis.", "Only its likeliest places were calculated, so a lower one may have been missed. Only the nearest neighbours are listed, so longer bonds may be left out. In such a compound of Bi, HSE06's gap may be too wide as well as too narrow, and the levels' depths err with it. The edges' error also passes into the formation energies of charged states, and of those with a shallow or localised carrier.", "The remaining notes are on the crystal's structure and ground state.", "With spin–orbit coupling a gap in r²SCAN is usually too narrow, so it needn't be nearer the real one than the gap without."], "caution": "Some of these results are doubtful; see the notes after them.", "values": {"host_band_gap_eV": 4.06, "stable_charges": [1, -1], "transition_levels": [{"charges": "+1/-1", "above_valence_band_eV": 3.25, "below_conduction_band_eV": 0.81}], "formation_energy_with_fermi_level_at_valence_band_top_eV": {"+1": -1.98, "-1": 4.52}, "formation_energy_with_fermi_level_in_mid_gap_eV": 0.05, "growth_for_these_energies": {"favours_the_defect": "most", "chemical_potentials_from_elements_at_0_K_eV": {"H": -0.71}, "in_equilibrium_with": ["H₂ gas at 1000 K and 1 bar"]}}, "structure": {"cell": {"a": 15.232, "b": 5.456, "c": 17.123, "beta": 104.6}, "sites": [["Bi", "4c", 0.0219, 0, 0.4039], ["Bi", "4c", 0.0278, 0.543, 0.7444], ["Bi", "4c", 0.0709, 1.0072, 0.924], ["Bi", "4c", 0.0958, 0.5032, 0.0881], ["Bi", "4c", 0.1429, 0.0201, 0.244], ["Bi", "4c", 0.2083, 0.4855, 0.3904], ["Zn", "4c", 0.1893, 0.9761, 0.77], ["P", "4c", 0.1389, 0.4371, 0.5754], ["P", "4c", 0.2163, 0.4667, 0.8979], ["O", "2a", 0, 0.26, 0], ["O", "2a", 0, 0.7502, 0], ["O", "4c", 0.0229, 0.7373, 0.1612], ["O", "4c", 0.0327, 0.2333, 0.1595], ["O", "4c", 0.0516, 0.3837, 0.6044], ["O", "4c", 0.0688, 0.911, 0.7099], ["O", "4c", 0.0924, 0.7201, 0.3375], ["O", "4c", 0.0944, 0.2102, 0.3365], ["O", "4c", 0.1409, 0.2719, 0.5026], ["O", "4c", 0.1438, 0.7087, 0.5553], ["O", "4c", 0.1754, 0.6945, 0.8462], ["O", "4c", 0.176, 0.4502, 0.9706], ["O", "4c", 0.1808, 0.2386, 0.8438], ["O", "4c", 0.1795, -0.0239, 0.0835], ["O", "4c", 0.2063, 0.4034, 0.2646], ["O", "4c", 0.2222, 0.3598, 0.6449]], "relaxed_in": "r²SCAN", "starting_structure": "a calculated one from the Materials Project"}, "ground_state": {"method": "r²SCAN", "program": "our DFT code", "energy_above_hull_meV_per_atom": 0, "magnetic_order": "none"}, "notes_on_the_results": {"notes": ["Aligned by the mean electrostatic potential, HSE06's valence-band top lies 0.60 eV below r²SCAN's, and its conduction-band bottom 0.22 eV above r²SCAN's, whose gap is 3.24 eV with the supercell's settings. These values leave out spin–orbit coupling, which narrows the ground state's gap by 0.39 eV. Unless it is said below, a deep level stays put while those edges move, so its depth changes by that edge's shift.", "The level (+1/−1) takes more than one electron at once (negative U), and there the charge 0 lies 0.78 eV higher with its electron self-trapped (and its self-interaction taken out).", "At a charge of +1, it has 1 O at 0.97 Å. At a charge of −1, it has 1 Bi at 1.87 Å.", "These further numbers aren't settled. The distortion that traps the electron costs 0.60 eV, so that its light would peak at 3.43 eV.", "With the Fermi level at the valence-band top, the formation energy is 2.05 eV at a charge of 0. By these runs that charge is never stable.", "H₂ is taken as no richer than at 1000 K and 1 bar, and all else is at 0 K. Steam and hydrogen's other gaseous compounds are counted only as solids at 0 K, so in a crystal that hydrogen reduces easily the true formation energy is higher. With the Fermi level less than 1.98 eV above the valence-band top its energy is below zero, so it would form until it had pushed the Fermi level back.", "The remaining notes are on the crystal's structure and ground state.", "The ground state's band edges weren't searched for again with spin–orbit coupling, so its gap with that may be too wide.", "Without spin–orbit coupling, a wide gap in r²SCAN of an oxide of Bi is typically within about 10% of the measured edge of absorption."]}, "run_times": {"this_property": ["Our DFT code, r²SCAN single point, 2 runs (48 atoms): 20 s (25 k-points) and 49 s (80 k-points) on 16 vCPUs (AMD EPYC).", "Our DFT code, HSE06 single point with band energies (48 atoms, 12 k-points, bands at 5 k-points): 7.1 min on 32 vCPUs (AMD EPYC).", "Our DFT code, r²SCAN single point with band energies (48 atoms, 36 k-points, bands at 4 k-points): 28 s on 16 vCPUs (AMD EPYC).", "Our DFT code, r²SCAN DFPT Γ-point phonons, permittivity and Born charges with their ground state (48 atoms, 25 k-points, further k-points of its own for the field's response): 9.5 min on 16 vCPUs (AMD EPYC).", "pydefect, finite-size charge corrections, 14 runs: 2 to 4 s each on 4 vCPUs, summing to 41 s.", "Its runs, timed or not, include those on the perfect crystal, and any on an element, but not those behind its hull of competing phases."]}}